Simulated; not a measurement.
{"formula": "FeNbMoO6", "space_group": "P4_2nm", "property": "magnetic ground state among collinear orders", "method": {"name": "r²SCAN+U (U = 2.5 eV on Fe and 2.7 eV on Mo)", "program": "dft", "known_error": "On oxides and halides with a U in our tests, it told rightly whether a magnet has a net moment or is an antiferromagnet in 158 of 184, missed measured ordered moments by 0.3 μB on average, and gave an order to 10 of 11 that really have none. Its competing phases and elements may have used any of our builds. Put on one zero, their energies agreed within 0.13 meV per atom in nine of ten, but about one magnetic run in fifty ended in another state."}, "notes": ["The moments are spins alone, and a site's is that within a sphere whose radius is about 0.4 of its atom's shortest bond. That holds only a third to three quarters of a 4d or 5d ion's spin.", "A label such as O2 counts that element's sites, in the structure's order.", "The gap in r²SCAN+U may be too narrow, but a U on Mo or W can also open a gap in a crystal that is really a metal."], "caution": "Some of these results are doubtful; see the notes after them.", "structure": {"cell": {"a": 4.683, "c": 9.362}, "sites": [["Fe", "2a", 0, 0, 0], ["Nb", "2a", 0, 0, 0.3382], ["Mo", "2a", 0, 0, 0.6652], ["O", "4c", 0.1934, 0.1934, 0.497], ["O", "4c", 0.2077, 0.2077, 0.8201], ["O", "4c", 0.2151, 0.2151, 0.1766]], "relaxed_in": "r²SCAN+U (U = 2.5 eV on Fe and 2.7 eV on Mo)", "starting_structure": "a calculated one from the Alexandria database"}, "values": {"magnetic_order": "antiferromagnetic", "kind_of_order_is_decided_in_this_method": true, "net_moment_μB_per_formula_unit": 0.0, "site_moments_μB": {"Fe": [3.41, -3.41], "Mo": [0.55, -0.55], "O2": [0.03, -0.03]}, "list_of_orders": [{"order": "the ground state's order (spins opposed in none of the Fe–Mo pairs at 3.13 Å, half at 3.66 Å and all of the Fe–Fe pairs at 4.68 Å)", "energy_meV_per_magnetic_atom": -19.3}, {"order": "spins opposed in all of the Fe–Mo pairs at 3.13 Å, half at 3.66 Å and all of the Fe–Fe pairs at 4.68 Å", "energy_meV_per_magnetic_atom": -16.9}, {"order": "spins opposed in none of the Fe–Mo pairs at 3.13 Å, all at 3.66 Å and none of the Fe–Fe pairs at 4.68 Å", "energy_meV_per_magnetic_atom": -7.9}, {"order": "Fe opposed to Mo (spins opposed in all of the Fe–Mo pairs at 3.13 Å, all at 3.66 Å and none of the Fe–Fe pairs at 4.68 Å)", "energy_meV_per_magnetic_atom": -4.6}, {"order": "parallel spins", "energy_meV_per_magnetic_atom": 0}]}, "ground_state": {"method": "r²SCAN+U", "program": "dft", "energy_above_hull_meV_per_atom": 56}, "notes_on_the_results": {"notes": ["By their coarse meshes of k-points, the list's energies can be several meV off.", "In a separate calculation of its elastic constants at 0 K, a strain lowered the structure's energy, so it came out mechanically unstable. These values are for it undistorted.", "Spins are parallel out to 3.13 Å, and opposed in half of the Fe–Mo pairs at 3.65 Å and in all of the Fe–Fe pairs at 4.68 Å.", "This is the lowest state found from 15 collinear starts. The list's distances and energies, per Fe or Mo atom, are from rougher runs with fewer k-points, on the structure relaxed from parallel spins. With the two compared states relaxed and with the full k-points, this state lies 21 meV per Fe or Mo atom below parallel spins. The list leaves out further states, from −6.3 up.", "The electrons with a U may settle in several states, and this is the lowest that a search found in this cell."]}}